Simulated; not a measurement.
{"material": "amorphous Sn₅₃Ga₃₇In₁₀ oxide", "family": "amorphous oxide semiconductors", "design": {"base": "Sn", "second": "In", "second_percent": 10, "third": "Ga", "third_percent": 37, "fourth": null, "fourth_percent": 0}, "nominal_atomic_percent": {"Ga": 13.38, "In": 3.62, "O": 63.83, "Sn": 19.17}, "method": "The learned potential PET-MAD-S 1.6 cooled 6 melts of about 100 atoms (starting temperature 3200 to 3900 K) at 70 to 86 K/ps, with its pressure corrected to DFT's, to 45% of their starting temperature, and then to 300 K in a few ps. r²SCAN+rVV10 then relaxed each glass's atoms and volume at 0 K. Springs kept the hot anions from pairing. So fast a quench leaves more disorder than a real glass has, and the composition may really crystallise or unmix. VASP then calculated the cells in r²SCAN+rVV10 at one k-point, without spin. A cell counts as relaxed if no force is over 0.15 eV/Å. A learned potential proposes how the ions follow a strain or a field, and directions in which it slides are pinned. That can leave one cell's modulus a fifth too high. The moduli are Voigt's averages, an upper bound. Neighbours are counted within 1.32 times the cation's usual distance to its three nearest anions, and their means are over the cations. The mean bond length averages each kind of bond's median. The formation energy is from the elements' crystals and molecules, whose runs had their own cutoff and k-meshes, with no correction. The electrons' responses are plain r²SCAN's. ε∞ is from our DFT code, by perturbation theory on a 3×3×3 mesh, with the cells as VASP had relaxed them. The ions' part of κ is VASP's, with Born charges from a finite field at one k-point. The spectrum is VASP's, of independent electrons on a 3×3×3 mesh, with the empty bands raised by HSE06's shift. Tauc's line is fitted where α is 30,000 to 200,000 per cm, and no gap is given where it ends well below the cells' lowest transitions. The index is at 633 nm, from our DFT code's ε∞, with that spectrum's dispersion.", "check_against_measurements": {"summary": "Against measurements on dense films and bulk glasses of oxides and oxynitrides, this method's mean error, and its root-mean-square error in a change, were: density 1% low and 5% (45 cases); Young's modulus 18% low and 21% (29 cases); index 1% high and 3% (34 cases); dielectric constant κ 3% low and 37% (76 cases); Tauc gap 13% low and 23% (31 cases, and 1 with no value). Over amorphous materials of all sorts, they were 1% high and 2% for 50 bond lengths, and 1% high and 13% for 53 coordination numbers. No formation energy or thermal conductivity was compared. Those cases had ε∞ from VASP's finite field at one k-point, so the index and κ with our DFT code's ε∞ haven't been compared with measurements.", "properties": {"density": {"bar": "met", "least_change_taken_as_resolved": "12%"}, "Young's modulus": {"bar": "missed, with an error in a change of 21% (23% among films), against a bar of 11% and 64% for predicting no change", "least_change_taken_as_resolved": "26%"}, "refractive index": {"bar": "missed, with an error in a change of 4.1% among films, against a bar of 3.5% and 19% for predicting no change", "least_change_taken_as_resolved": "7%"}, "dielectric constant κ": {"bar": "missed, with an error in a change of 37% (45% among films), against a bar of 15% and 90% for predicting no change", "least_change_taken_as_resolved": "57%"}, "mean bond length": {"bar": "missed, with an error in a change of 2.7% among films, against a bar of 2% and 22% for predicting no change", "least_change_taken_as_resolved": "4%"}, "mean coordination number": {"bar": "missed, with an error in a change of 13% (15% among films), against a bar of 10% and 69% for predicting no change", "least_change_taken_as_resolved": "17%"}}}, "density_g_per_cm3": {"mean": 6.276, "standard_error": 0.032, "cells": 6}, "youngs_modulus_gpa": {"mean": 130.138, "standard_error": 6.322, "cells": 6}, "refractive_index": {"mean": 2.079, "standard_error": 0.007, "cells": 4}, "static_dielectric_constant": {"mean": 14.094, "standard_error": 0.461, "cells": 4}, "mean_coordination": {"mean": 5.47, "standard_error": 0.041, "cells": 6}, "mean_bond_length_angstrom": {"mean": 2.025, "standard_error": 0.002, "cells": 6}, "formation_energy_ev_per_atom": {"mean": -1.842, "standard_error": 0.005, "cells": 6}, "reuss_lower_bound_on_youngs_modulus_gpa": 121.44, "neighbours": {"Ga": {"O": {"number": 4.8, "median_distance_angstrom": 1.907}}, "In": {"O": {"number": 5.5, "median_distance_angstrom": 2.153}}, "O": {"Ga": {"number": 1.003, "median_distance_angstrom": 1.907}, "In": {"number": 0.316, "median_distance_angstrom": 2.153}, "Sn": {"number": 1.781, "median_distance_angstrom": 2.069}}, "Sn": {"O": {"number": 5.93, "median_distance_angstrom": 2.069}}}, "notes_on_the_results": {"remarks": ["HSE06's highest filled and lowest empty levels at Γ, which may be a defect's, lie 2.49, 2.53, 2.57, 2.76 eV apart in the cells. It puts the six levels on each side of the gap 1.15 eV further apart, on average, than r²SCAN does.", "No Tauc gap is given, since the fitted line ends below the cells' lowest transitions.", "The cells' own indices are 2.082, 2.088, 2.089, 2.058, and those cells' mean density is 6.294 g/cm³."]}, "run_times": ["r²SCAN response to a field in our DFT code, 4 runs (97 to 102 atoms): 26 to 35 s each on one H100."]}